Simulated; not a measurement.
{"formula": "Ba2IrCuN", "space_group": "P4/mmm", "property": "Mössbauer parameters", "of": {"nucleus": "193Ir"}, "method": {"name": "r²SCAN+rVV10", "program": "dft", "known_error": "These runs use's own PAW data, which differ from the ground state's."}, "notes": ["Spin–orbit coupling is left out, which can move the gradients at and beside Ir. In our tests it moved some heavy elements' by next to nothing, and Bi's in Bi₂Se₃ by over half."], "values": {"sites": {"Ir": {"isomer_shift_mm_per_s": 1.82, "quadrupole_splitting_mm_per_s": -9.26, "Vzz_1e21_V_per_m2": -60.0, "asymmetry": 0, "Vzz_axis": "along c (towards a neighbouring N)"}}}, "structure": {"cell": {"a": 5.692, "c": 3.754}, "sites": [["Ba", "2e", 0, 0.5, 0.5], ["Ir", "1a", 0, 0, 0], ["Cu", "1c", 0.5, 0.5, 0], ["N", "1b", 0, 0, 0.5]], "relaxed_in": "r²SCAN+rVV10", "starting_structure": "a calculated one from the Open Quantum Materials Database"}, "ground_state": {"method": "r²SCAN+rVV10", "program": "dft", "energy_above_hull_meV_per_atom": null, "magnetic_order": "none"}, "notes_on_the_results": {"notes": ["The parameters are for atoms at rest. Velocities are for the γ ray of 73 keV. The splitting has the sign of eQVzz, for the ground level's tabulated quadrupole moment Q of +751 mb (Stone, IAEA, INDC(NDS)-0833, 2021).", "By Löwdin's projections in the DFT code, Ir's d orbitals hold 7.74 electrons, and dxy + dx²−y² − (dxz + dyz)/2 − dz² is +0.89, with z along the axis of Vzz. These counts move charge from anions to cations, so they compare only between sites with like neighbours, and to about 0.03 electron. A positive imbalance makes Vzz more positive, but uneven p orbitals, which aren't counted, often outweigh it.", "The isomer shift is against Ir metal, from the density at the nucleus by a straight line that is fitted to the measured shifts of 7 sites. So few sites make the known error itself unsure, and five of them are complex ions, which we calculated in salts of our own choice.", "The remaining notes are on the crystal's structure and ground state.", "We don't give the energy above the hull, which is in doubt."]}, "run_times": {"this_property": ["r²SCAN+rVV10 single point with electric field gradients (5 atoms, 3,000 k-points): 2.6 min on 4 vCPUs (Intel Xeon).", "r²SCAN+rVV10 single point with electric field gradients on a coarser k-mesh as a check (5 atoms, 1,536 k-points): 15 s on 4 vCPUs (Intel Xeon).", "r²SCAN+rVV10 single point (5 atoms, 648 k-points): 16 s on 4 vCPUs (AMD EPYC).", "Together these used 13 vCPU-minutes."]}}